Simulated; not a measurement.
{"formula": "HgZn3Se4", "space_group": "Pmn2_1", "property": "Seebeck coefficient against doping and temperature", "of": {"carriers": "electrons"}, "method": {"name": "Boltzmann equation at a constant relaxation time, on HSE06's bands with spin–orbit coupling, as our own script fitted them to its levels and r²SCAN's", "program": "The DFT code and BoltzTraP2 26.3.1", "known_error": "In our only tests with gaps over 1 eV in r²SCAN, on three oxides and TiCoSb, whose gaps reach 2.2 eV, it fell short of all 14 measured coefficients, typically by a third. Our checks add no k-points between the lines that a note describes, so a value can occasionally be off by several times what they show, above all where many bands cross near an edge, as in a supercell."}, "notes": ["Each mass is that of one parabolic band with as many electrons and the same conductivity or Seebeck coefficient.", "The values without an axis are for grains of all orientations side by side.", "While one sign of carrier conducts, the coefficient depends on how the relaxation time changes with energy, and not on its length. The second set of values has scattering in proportion to the density of states, which in doped crystals missed measurements by more, nearly always falling short, and sometimes had the wrong sign.", "The highest power factor is sought among the dopings of 10¹⁷ to 10²¹ per cm³ that give the coefficient the carriers' own sign, and leave the Fermi level within 0.5 eV of the gap.", "Doping only moves the Fermi level in the static crystal's bands, which is crude at 10²¹ per cm³. Phonon drag and polarons are left out, and whether the crystal can be so doped or so heated isn't calculated.", "The remaining notes are on the crystal's structure and ground state.", "Without spin–orbit coupling, a narrow gap in r²SCAN+rVV10 of a compound of Sb, Te, Hg or Tl can be too wide as well as too narrow."], "structure": {"cell": {"a": 8.127, "b": 7.031, "c": 6.69}, "sites": [["Hg", "2a", 0, 0.1651, 0], ["Zn", "2a", 0, 0.8261, 0.4948], ["Zn", "4b", 0.2495, 0.3357, 0.4927], ["Se", "2a", 0, 0.161, 0.3953], ["Se", "2a", 0, 0.8109, 0.86], ["Se", "4b", 0.2364, 0.6579, 0.3583]], "relaxed_in": "r²SCAN+rVV10", "starting_structure": "a calculated one from the Alexandria database"}, "values": {"net_doping_per_cm3": [1e+18, 1e+19, 1e+20, 1e+21], "seebeck_coefficient_microvolt_per_K": {"300 K": [-224, -77, null, null], "600 K": [-313, -138, -42, null], "900 K": [-369, -184, -62, null]}, "seebeck_coefficient_with_scattering_by_density_of_states_microvolt_per_K": {"300 K": [-177, -45, null, null], "600 K": [-259, -90, -9, null], "900 K": [-310, -128, -16, null]}, "seebeck_coefficient_by_axis_microvolt_per_K": {"a": {"300 K": [null, -77, null, null], "600 K": [-313, -138, -42, null], "900 K": [-369, -184, -63, null]}, "b": {"300 K": [-223, -76, null, null], "600 K": [-312, -137, -40, null], "900 K": [-367, -183, -59, null]}, "c": {"300 K": [-224, -77, null, null], "600 K": [-314, -139, -42, null], "900 K": [-370, -185, -63, null]}}, "conductivity_over_relaxation_time_1e18_per_ohm_m_s": {"300 K": [0.23, 2.1, null, null], "600 K": [0.21, 2.0, 14, null], "900 K": [0.19, 1.8, 13, null]}, "conductivity_over_relaxation_time_by_axis_1e18_per_ohm_m_s": {"a": {"300 K": [null, 2.0, null, null], "600 K": [0.21, 1.9, 14, null], "900 K": [0.19, 1.8, 13, null]}, "b": {"300 K": [0.21, 1.9, null, null], "600 K": [0.19, 1.8, 12, null], "900 K": [0.18, 1.7, 12, null]}, "c": {"300 K": [0.25, 2.3, null, null], "600 K": [0.23, 2.2, 15, null], "900 K": [0.22, 2.0, 15, null]}}, "undoped_seebeck_coefficient_microvolt_per_K": {"900 K": -673}, "undoped_seebeck_coefficient_with_scattering_by_density_of_states_microvolt_per_K": {"900 K": -896}, "undoped_seebeck_coefficient_by_axis_microvolt_per_K": {"a": {"900 K": -630}, "b": {"900 K": -655}, "c": {"900 K": -728}}, "undoped_conductivity_over_relaxation_time_1e18_per_ohm_m_s": {"900 K": 0.00021}, "undoped_conductivity_over_relaxation_time_by_axis_1e18_per_ohm_m_s": {"a": {"900 K": 0.00021}, "b": {"900 K": 0.00019}, "c": {"900 K": 0.00022}}, "undoped_carriers_of_each_sign_per_cm3": {"900 K": 910000000000000.0}, "fermi_level_above_the_conduction_band_bottom_eV": {"300 K": [0.01, 0.13, null, null], "600 K": [-0.05, 0.11, 0.5, null], "900 K": [-0.14, 0.08, 0.48, null]}, "conductivity_mass_in_electron_masses": {"300 K": [0.12, 0.14, null, null], "600 K": [0.13, 0.14, 0.21, null], "900 K": [0.14, 0.15, 0.21, null]}, "seebeck_mass_in_electron_masses": {"300 K": [0.12, 0.12, null, null], "600 K": [0.12, 0.13, 0.15, null], "900 K": [0.13, 0.13, 0.15, null]}, "highest_power_factor_over_relaxation_time_1e10_W_per_m_K2_s": {"300 K": 1.4, "600 K": 3.7, "900 K": 6.6}, "doping_at_that_power_factor_per_cm3": {"300 K": 4e+18, "600 K": 1e+19, "900 K": 2e+19}, "seebeck_coefficient_at_that_power_factor_microvolt_per_K": {"300 K": -133, "600 K": -135, "900 K": -138}, "gap_of_these_bands_eV": 1.59}, "ground_state": {"method": "r²SCAN+rVV10", "program": "dft", "energy_above_hull_meV_per_atom": 15, "magnetic_order": "none"}, "notes_on_the_results": {"notes": ["The bands are r²SCAN's, corrected by a fit to HSE06's own levels at 36 k-points. Near the edges the fit misses a point that is left out of it by about 3 meV, on average.", "The bands have a gap of 1.59 eV, against a gap of 1.06 eV in r²SCAN with spin–orbit coupling.", "Within 0.3 eV of their bottom, the conduction bands have minima at Γ (one valley).", "The sums count the calculated bands' states within 1.2 eV of the band edges, with BoltzTraP2's limit on the Fermi function's argument (fd._FD_XMAX) set to 60. For the second set, our script finds the mean squared velocity at each energy in bins of 0.005 meV, on up to eight randomly shifted k-meshes.", "BoltzTraP2 interpolated the bands from 420 k-points that symmetry leaves distinct, and misses further points near the edges by about 1 meV. The crystal's lattice planes lie up to 8.1 Å apart, so each k-point near a band edge was put on a line of 12 across the zone, at right angles to those planes. As a check, the sums were repeated with lines of half as many, and with a Fourier series that is smoother from one line to the next, each time with other random shifts. That changes the given tables of Seebeck coefficients and conductivities by 5% or less, with a coefficient's size taken as at least 86 μV/K and at most 500. Any that it changes by over 5%, or doesn't give, is null, as is an axis's coefficient wherever its conductivity is. So is any mass or power factor that rests on one, or itself changes by over 10%, or whose best doping isn't settled.", "The undoped values hang on the gap, and the coefficient above all on the assumption that electrons and holes have the same relaxation time. At 900 K they hold only for a perfect crystal, since a real one's defects can outnumber so few carriers. At 300 and 600 K so few carriers cross the gap that they aren't given.", "A Seebeck coefficient is also null where the Fermi level would lie over 0.5 eV beyond the gap, which wasn't calculated."]}, "run_times": {"this_property": ["r²SCAN single point, 2 runs (16 atoms): 26 s (36 k-points) and 62 s (96 k-points) on 4 vCPUs (Intel Xeon).", "r²SCAN single point with band energies (16 atoms, 36 k-points, bands at 72 k-points): 19 s on 16 vCPUs (AMD EPYC).", "r²SCAN single point with band energies (16 atoms, 36 k-points, bands at 5 k-points): 12 s on 4 vCPUs (AMD EPYC 9R45).", "r²SCAN+SOC single point with band energies, 6 runs (16 atoms, 36 k-points): from 26 s (bands at 6 k-points) to 68 s (bands at 52 k-points) on 16 vCPUs (AMD EPYC), summing to 4.2 min.", "Gaussian-process model of a hybrid's correction to the bands, 3 runs: 1 to 2 s each on 4 vCPUs (AMD EPYC), summing to 5 s.", "HSE06+SOC single point with band energies, 5 runs (16 atoms, 12 k-points, bands at 6 k-points, light settings): 1.9 to 2.4 min each on 32 vCPUs (AMD EPYC), summing to 11 min.", "r²SCAN+SOC single point with band energies, 5 runs (16 atoms, 36 k-points, bands at 62 k-points): 87 s to 4.4 min each on 16 vCPUs (Intel Xeon), summing to 17 min.", "BoltzTraP2, band interpolation and Boltzmann transport, 3 runs (16 atoms, 16 bands): from 14 s to 23 s (both of those: 420 irreducible k-points) on 4 vCPUs (AMD EPYC), summing to 56 s.", "BoltzTraP2, band interpolation and search for valleys (16 atoms, 16 bands, 116 irreducible k-points): 5 s on 4 vCPUs (AMD EPYC).", "Together these used 12 vCPU-hours."]}}